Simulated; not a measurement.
{"formula": "Bi2Ge2Se5", "space_group": "P-3m1", "property": "Bader charges", "method": {"name": "r²SCAN+rVV10, with Bader's analysis of the density", "program": "our DFT code", "known_error": "In our tests on over 100 crystals, our DFT code's and VASP's mean charges of an element differed by 0.01 e in the median, and by about 0.3 e at most, in perchlorates, where our DFT code's match a calculation with all the electrons."}, "notes": ["Sites are numbered by element in the order of the structure's list, and are given only where an element's atoms differ by 0.05 e or more.", "A Bader charge is not an oxidation state: in a salt it's usually smaller, and in an alloy it also counts how the atoms share the space.", "Our own script averages the atoms' charges, and gives any maximum of the density on a bond between two like atoms of a non-metal or metalloid to those atoms.", "The values leave out spin–orbit coupling.", "The remaining notes are on the crystal's structure and ground state.", "The ground state's two gaps alone don't show whether spin–orbit coupling has inverted the bands.", "Without spin–orbit coupling, the gap in r²SCAN+rVV10 of a compound of Pb, Bi or Po can be far wider than the real one, as it is in PbTe and Bi₂Te₃.", "With spin–orbit coupling a gap in r²SCAN+rVV10 is usually too narrow, unless the bands are inverted, so it needn't be nearer the real one than the gap without."], "structure": {"cell": {"a": 4.061, "c": 16.313}, "sites": [["Bi", "2c", 0, 0, 0.3151], ["Ge", "2d", "1/3", "2/3", 0.0974], ["Se", "1a", 0, 0, 0], ["Se", "2d", "1/3", "2/3", 0.4128], ["Se", "2d", "1/3", "2/3", 0.8072]], "relaxed_in": "r²SCAN+rVV10", "starting_structure": "a calculated one, made by putting other elements into a structure from the Materials Project or the Crystallography Open Database and relaxing it with the learned potential PET-OMat"}, "values": {"mean_charges_e": {"Bi": 1.07, "Ge": 0.74, "Se": -0.72}, "charges_of_unlike_sites_e": {"Se1": -0.73, "Se2": -0.64, "Se3": -0.81}, "mean_basin_volumes_Å3": {"Bi": 23.9, "Ge": 18.2, "Se": 29.7}}, "ground_state": {"method": "r²SCAN+rVV10", "program": "our DFT code", "energy_above_hull_meV_per_atom": 41, "magnetic_order": "none"}, "run_times": {"this_property": ["Our DFT code, r²SCAN+rVV10 single point with Bader charges (9 atoms, 225 k-points): 26 s on 4 vCPUs (AMD EPYC)."]}}